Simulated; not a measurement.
{"formula": "Pb2LuAl3O8", "space_group": "Pn-3m", "property": "relaxed structure and formation energy", "method": {"name": "r²SCAN", "program": "dft", "known_error": "On oxides and halides in our tests, it missed measured formation enthalpies by 0.07 eV per atom and volumes by 1% on average. Its competing phases and elements may have used any of our builds. Put on one zero, their energies agreed within 0.13 meV per atom in nine of ten, but about one magnetic run in fifty ended in another state."}, "notes": ["The values with spin–orbit coupling rest on a further run, with no atom moved. All the others leave it out. In our tests on four compounds of Pb, formation energies lay 0.12 eV per atom below measured enthalpies on average without the coupling, and 0.03 below with it.", "The hull is built from a list of measured and predicted phases of these elements, in the same method. Most of those were relaxed by a learned potential and then loosely by DFT, which in a few left the potential's cell as it was.", "Without spin–orbit coupling, which lowers free atoms of Tl, Pb, Bi and Po, the cohesive energy is too high.", "A label such as O1 counts that element's sites, in the structure's order.", "The formation energy is relative to fcc Pb, hcp Lu (ferromagnetic in r²SCAN, unlike the real metal; the moments lower that metal by about 25 meV per Lu atom), fcc Al and O₂ molecules.", "Our list of phases has no other structure of this formula, so none was compared.", "The gap in r²SCAN is typically 20 to 30% too narrow, by our tests.", "With spin–orbit coupling a gap in r²SCAN is usually too narrow, so it needn't be nearer the real one than the gap without."], "caution": "Some of these results are doubtful; see the notes after them.", "structure": {"origin_choice": 2, "cell": {"a": 9.404}, "sites": [["Pb", "8e", 0.3845, 0.3845, 0.3845], ["Lu", "4b", 0, 0, 0], ["Al", "12f", 0.5, 0.25, 0.75], ["O", "8e", 0.1363, 0.1363, 0.1363], ["O", "24k", 0.0901, 0.0901, 0.7654]], "relaxed_in": "r²SCAN", "before_relaxation": {"source": "a measured one from the Crystallography Open Database", "space_group": "Pn-3m", "origin_choice": 2, "cell": {"a": 9.349}, "sites": [["Pb", "8e", 0.385, 0.385, 0.385], ["Lu", "4b", 0, 0, 0], ["Al", "12f", 0.5, 0.25, 0.75], ["O", "8e", 0.133, 0.133, 0.133], ["O", "24k", 0.097, 0.097, 0.777]]}}, "values": {"formation_energy_eV_per_atom": -2.784, "energy_above_hull_meV_per_atom": 54, "cohesive_energy_eV_per_atom": 5.89, "band_gap_eV": 3.34, "gap_is_direct": false, "least_direct_gap_eV": 3.6, "density_g_per_cm3": 6.38, "volume_Å3_per_atom": 14.85, "magnetic_order": "none", "formation_energy_with_spin_orbit_eV_per_atom": -2.742, "band_gap_with_spin_orbit_eV": 2.84, "least_direct_gap_with_spin_orbit_eV": 3.1, "dimensions_of_bonding": 3, "is_polar": false, "nearest_neighbours_Å": {"Al–O": 1.73, "Lu–O": 2.22, "Pb–O": 2.35}, "neighbours": {"Pb": "3 O at 2.35 Å [PbO₃ trigonal pyramid]", "Lu": "8 O (2 at 2.22 and 6 at 2.51 Å, the nearest two 180° apart) [distorted LuO₈ hexagonal bipyramid]", "Al": "4 O at 1.73 Å [AlO₄ tetrahedron, angles 95 to 121°]", "O1": "1 Lu at 2.22 Å and 3 Pb at 2.35 Å", "O2": "2 Al at 1.73 Å (147° apart) and 1 Lu at 2.51 Å"}, "shortest_distances_of_other_pairs_Å": {"Lu–Al": 3.32, "Al–Al": 3.32, "Pb–Pb": 3.58, "Pb–Al": 3.82, "Pb–Lu": 3.93}, "lowest_mixture_of_other_formulas": [{"formula": "Lu3Al5O12", "space_group": "Ia-3d", "share_of_atoms": 0.476, "formation_energy_eV_per_atom": -3.556, "structure_is_from": "the Materials Project"}, {"formula": "PbO", "space_group": "P4/nmm", "share_of_atoms": 0.286, "formation_energy_eV_per_atom": -1.248, "structure_is_from": "the Materials Project"}, {"formula": "Al2O3", "space_group": "R-3c", "share_of_atoms": 0.238, "formation_energy_eV_per_atom": -3.308, "structure_is_from": "the Materials Project"}], "energy_above_that_mixture_meV_per_atom": 54}, "measured": ["Measured at an unlisted temperature: a = 9.349 Å (Scheikowski and Müller-Buschbaum, Zeitschrift für anorganische und allgemeine Chemie, 1993; COD 2002656). The relaxed volume is 1.8% larger. In the measured cell, the relaxed fractional coordinates put every atom within 0.15 Å of its measured place.", "Measured: volume 14.59 Å³/atom (diffraction)."], "notes_on_the_results": {"notes": ["A learned potential took the relaxation's first steps, and DFT finished it. Its relaxation looked for no distortion of lower symmetry, except any that an order of spins or orbitals brings. A separate calculation of its harmonic phonons, in the same method, gave an imaginary mode. That may mean that the crystal would distort at 0 K. These values are for the structure as given.", "Through its 3 O, Pb shares edges with 3 Pb, and corners with 3 Lu. Through its 8 O, Lu shares edges with 6 Al, and corners with 6 Pb. Through its 4 O, Al shares edges with 2 Lu, and corners with 4 Al (Al–O–Al 147°).", "The relaxed crystal is itself among the listed phases, one from the Materials Project, and the Materials Project or the COD lists a sample in its space group.", "No moments survive from a start with parallel spins.", "The band gap is indirect, from Γ to R. The least direct gap lies at a point near k = (0.49, 0.4, 0.39). Here k is in the reciprocal axes of the conventional cell.", "Its band edges weren't searched for again with spin–orbit coupling, so its gap with that may be too wide."]}, "run_times": {"relaxation_and_ground_state": ["The learned potential PET-MAD, first guess at the structure, which DFT may not use (56 atoms): 13 s on 4 vCPUs (AMD EPYC).", "r²SCAN single point, 2 runs (56 atoms): 13 s (54 k-points) and 19 s (3×3×3 k-mesh, spin-polarised) on 16 vCPUs (AMD EPYC).", "r²SCAN single point (56 atoms, 3×3×3 k-mesh): 18 s on 4 vCPUs (AMD EPYC).", "r²SCAN relaxation (56 atoms, 3×3×3 k-mesh, 5 steps): 15 s on 16 vCPUs (AMD EPYC).", "r²SCAN single point with band energies, 4 runs (56 atoms, 3×3×3 k-mesh): from 14 s (bands at 26 k-points) to 43 s (bands at 54 k-points) on 16 vCPUs (AMD EPYC), summing to 1.7 min.", "r²SCAN+SOC single point with band energies (56 atoms, 3×3×3 k-mesh, bands at 11 k-points): 46 s on 16 vCPUs (AMD EPYC).", "Together these used 54 vCPU-minutes."]}}